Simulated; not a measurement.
{"series": "Pd in the voids of amorphous Ta–N", "what_changes": "the share of N", "about": "These values are gathered from the members' own records, and the series may have further members that aren't given here. A pair of members is compared in the methods that have both. The methods disagree on it if two put it in opposite orders, each by more than any stated margin, and it's otherwise too close to tell if one is within that margin. Signs are counted likewise. A percentage is null where the mean size is within the margin. Agreement between methods doesn't show that they're right.", "quantities": [{"quantity": "the mean solution energy of an extra atom that was put into a void, against its element, in eV", "methods_and_checks": ["Plane-wave PAW DFT, on paths that a learned potential proposed, in cells of 100 to 120 atoms that learned potentials quenched. The other methods are single points on them, and PBEsol's and RPBE's are scaled to their own volumes. This missed its check. It rests on three loose measurements of Cu's activation energy, with a mark of 25% on average. The last probably includes the energy of solution, and our mean top over the element is 58% under it. We found no value that we could use for amorphous Ta–N, Ta–Si–N, Ti–Si–N, W–N or a carbide. In 32 scored cases in metallic glasses the same barrier was on average 53% off, and too low in all. So these single hops' barriers and rates shouldn't be taken for those of long-range diffusion. No solution energy was checked. Sites differ, so in nitrides and carbides a case's mean solution energy has a standard error of about 0.24 eV (34% of its typical size), and its mean barrier one of 0.23 eV (18%). In other hosts those are 0.16 eV (26%) and 0.18 eV (16%)."], "members": [{"member": "amorphous Ta₄N", "note": "In 1 of 6 places it took a host atom's site. Its record has doubts on 1 of 6 places.", "r²SCAN": -0.93, "PBEsol": -1.03, "RPBE": -0.85}, {"member": "amorphous Ta₂N", "note": "In 2 of 6 places it took a host atom's site. Its record has doubts on 2 of 6 places.", "r²SCAN": -0.39, "PBEsol": -0.62, "RPBE": -0.4}, {"member": "amorphous TaN", "note": "In 1 of 6 places it took a host atom's site. Its record has doubts on 2 of 6 places.", "r²SCAN": 0.27, "PBEsol": 0.07, "RPBE": 0.38}, {"member": "amorphous Ta₄N₅", "note": "Its record has doubts on 1 of 6 places.", "PBEsol": 0.35, "RPBE": 0.68}]}, {"quantity": "the mean barrier of the lowest single hop that was found from where it came to rest, in eV", "methods_and_checks": ["Plane-wave PAW DFT, on paths that a learned potential proposed, in cells of 100 to 120 atoms that learned potentials quenched. The other methods are single points on them, and PBEsol's and RPBE's are scaled to their own volumes. This missed its check. It rests on three loose measurements of Cu's activation energy, with a mark of 25% on average. The last probably includes the energy of solution, and our mean top over the element is 58% under it. We found no value that we could use for amorphous Ta–N, Ta–Si–N, Ti–Si–N, W–N or a carbide. In 32 scored cases in metallic glasses the same barrier was on average 53% off, and too low in all. So these single hops' barriers and rates shouldn't be taken for those of long-range diffusion. No solution energy was checked. Sites differ, so in nitrides and carbides a case's mean solution energy has a standard error of about 0.24 eV (34% of its typical size), and its mean barrier one of 0.23 eV (18%). In other hosts those are 0.16 eV (26%) and 0.18 eV (16%)."], "members": [{"member": "amorphous Ta₄N", "note": "In 1 of 6 places it took a host atom's site. Its record has doubts on 1 of 6 places.", "r²SCAN": 2.23, "PBEsol": 2.23, "RPBE": 2.06}, {"member": "amorphous Ta₂N", "note": "In 2 of 6 places it took a host atom's site. Its record has doubts on 2 of 6 places.", "r²SCAN": 1.67, "PBEsol": 1.78, "RPBE": 1.55}, {"member": "amorphous TaN", "note": "In 1 of 6 places it took a host atom's site. Its record has doubts on 2 of 6 places.", "r²SCAN": 2.2, "PBEsol": 2.19, "RPBE": 2.03}, {"member": "amorphous Ta₄N₅", "note": "Its record has doubts on 1 of 6 places.", "PBEsol": 1.41, "RPBE": 1.29}]}, {"quantity": "the mean energy at that hop's top, against the guest's element, in eV", "methods_and_checks": ["Plane-wave PAW DFT, on paths that a learned potential proposed, in cells of 100 to 120 atoms that learned potentials quenched. The other methods are single points on them, and PBEsol's and RPBE's are scaled to their own volumes. This missed its check. It rests on three loose measurements of Cu's activation energy, with a mark of 25% on average. The last probably includes the energy of solution, and our mean top over the element is 58% under it. We found no value that we could use for amorphous Ta–N, Ta–Si–N, Ti–Si–N, W–N or a carbide. In 32 scored cases in metallic glasses the same barrier was on average 53% off, and too low in all. So these single hops' barriers and rates shouldn't be taken for those of long-range diffusion. No solution energy was checked. Sites differ, so in nitrides and carbides a case's mean solution energy has a standard error of about 0.24 eV (34% of its typical size), and its mean barrier one of 0.23 eV (18%). In other hosts those are 0.16 eV (26%) and 0.18 eV (16%)."]}]}